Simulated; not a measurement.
{"formula": "K2SrThTe4", "space_group": "P2/m", "property": "electric field gradients and quadrupole couplings", "method": {"name": "r²SCAN+rVV10", "program": "dft", "known_error": "In our tests on 74 crystals, 83 quadrupole couplings of various elements lay typically 10% from the measured ones, and within 25% four times in five, though small ones can be far off."}, "notes": ["The gradients are for atoms at rest. Vzz is the tensor's principal value of largest size. A coupling is the size of eQVzz/h, for the isotope's tabulated quadrupole moment Q (Stone, IAEA, INDC(NDS)-0833, 2021). A site's number counts its element's sites in the structure's order.", "Spin–orbit coupling is left out, which can move the gradients at and beside Th and Te. In our tests it moved some heavy elements' by next to nothing, and Bi's in Bi₂Se₃ by over half.", "We haven't compared a gradient at Th with measurement, so the known error doesn't cover it.", "The remaining notes are on the crystal's structure and ground state.", "The gap in r²SCAN+rVV10 is typically 20 to 30% too narrow, by our tests.", "With spin–orbit coupling a gap in r²SCAN+rVV10 is usually too narrow, so it needn't be nearer the real one than the gap without."], "caution": "Some of these results are doubtful; see the notes after them.", "structure": {"cell": {"a": 8.111, "b": 4.674, "c": 8.499, "beta": 108.22}, "sites": [["K", "1a", 0, 0, 0], ["K", "1e", 0.5, 0.5, 0], ["Sr", "1f", 0, 0.5, 0.5], ["Th", "1g", 0.5, 0, 0.5], ["Te", "2m", 0.2577, 0, 0.7208], ["Te", "2n", 0.2741, 0.5, 0.2818]], "relaxed_in": "r²SCAN+rVV10", "starting_structure": "a calculated one from the Alexandria database"}, "values": {"sites": {"K1": {"Vzz_1e21_V_per_m2": -0.5, "asymmetry": 0.99, "isotope": "39K", "quadrupole_coupling_size_MHz": 0.736, "highest_NQR_line_MHz": 0.424}, "K2": {"Vzz_1e21_V_per_m2": -0.75, "asymmetry": 0.63, "Vzz_axis": "at 52° to its shortest bond (to Te)", "isotope": "39K", "quadrupole_coupling_size_MHz": 1.09, "highest_NQR_line_MHz": 0.578}, "Sr": {"Vzz_1e21_V_per_m2": 1.7, "asymmetry": 0.36, "isotope": "87Sr", "quadrupole_coupling_size_MHz": 12.5, "highest_NQR_line_MHz": 2.07}, "Th": {"Vzz_1e21_V_per_m2": -14.1, "asymmetry": 0.57, "isotope": "229Th", "quadrupole_coupling_size_MHz": 1058, "highest_NQR_line_MHz": 301}, "Te1": {"Vzz_1e21_V_per_m2": -2.62, "asymmetry": 0.6}, "Te2": {"Vzz_1e21_V_per_m2": -6.81, "asymmetry": 0.29}}}, "ground_state": {"method": "r²SCAN+rVV10", "program": "dft", "energy_above_hull_meV_per_atom": 9, "magnetic_order": "none"}, "notes_on_the_results": {"notes": ["Where the asymmetry is near 1, Vzz's sign and axis say little."]}, "run_times": {"this_property": ["r²SCAN+rVV10 single point with electric field gradients (8 atoms, 120 k-points): 33 s on 4 vCPUs (Intel Xeon)."]}}